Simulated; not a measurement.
{"formula": "YWN3", "space_group": "Ama2", "property": "large polarons", "method": {"name": "r²SCAN, by Fröhlich's model and Feynman's solution of it, from the band masses, the Born charges and the vibrations at Γ", "program": "dft", "known_error": "In our tests on six simple semiconductors and halides, the electrons' coupling lay within 20% of the value that follows from measurements in five (listed by Devreese, arXiv:cond-mat/0004497) and was half of it in CuCl (whose measured phonon we took from memory), and holes, edges of d or f bands and compounds of Pb, Bi or Po weren't tested."}, "notes": ["Spin–orbit coupling is left out. Where an edge is made of the levels of W, other than s levels, it can change that carrier's mass severalfold, and the other values change with the mass.", "Masses are in electron masses, at the polar phonons' energy from each band edge, and α is the Fröhlich coupling. The model leaves out short-range forces, which can trap a carrier whatever its α.", "Here k is in the reciprocal vectors of the cell that is given.", "The remaining notes are on the crystal's structure and ground state.", "The gap in r²SCAN is typically 20 to 30% too narrow, by our tests."], "caution": "The crystal's structure or ground state is in some doubt; see the notes after the results.", "structure": {"cell": {"a": 3.746, "b": 14.556, "c": 5.427}, "sites": [["Y", "4b", 0.25, 0.1704, 0], ["W", "4b", 0.25, 0.4117, 0.0486], ["N", "4b", 0.25, 0.0553, 0.6384], ["N", "4b", 0.25, 0.3033, 0.2284], ["N", "4b", 0.25, 0.3827, 0.7273]], "relaxed_in": "r²SCAN", "starting_structure": "a calculated one from the Materials Project"}, "values": {"electron_frohlich_coupling": 1.6, "electron_polaron_binding_meV": 101, "electron_polaron_mass_m_e": 1.3, "hole_frohlich_coupling": 1.94, "hole_polaron_binding_meV": 122, "hole_polaron_mass_m_e": 1.8, "mean_longitudinal_polar_phonon_meV": 64}, "ground_state": {"method": "r²SCAN", "program": "dft", "energy_above_hull_meV_per_atom": 35, "magnetic_order": "none"}, "notes_on_the_results": {"notes": ["ε∞ is 6.74 and ε₀ is 20.5, and 1/ε∞ − 1/ε₀, as a mean over directions, is 0.0997. The longitudinal polar modes that screen most lie between 26 and 119 meV. One mean stands for them only roughly.", "Electrons, at the zone-boundary point k = (0, 1, 0): the conductivity mass is 0.88, and α uses ⟨√m⟩² = 1.0. Summed over the polar modes, α is 1.60, and with a mean phonon of 62 meV the length √(ħ/2mω) is 7.7 Å. The polaron is bound by 101 meV, and its mass is 1.3. With the band's anisotropy, the coupling adds to the polaron's mass, to first order, as α = 2.15 would in a round band. By direction and band, the masses run from about 0.44 to 15 or more, so one mass stands for them only roughly. The band is no ellipsoid, and by a rough estimate its warping could change the polaron's mass by a tenth to a fifth.", "Holes, at a point near k = (0.31, 0.07, 0.02): the conductivity mass is 1.0, and α uses ⟨√m⟩² = 1.5. Summed over the polar modes, α is 1.94, and with a mean phonon of 61 meV the length √(ħ/2mω) is 6.5 Å. The polaron is bound by 122 meV, and its mass is 1.8. With the band's anisotropy, the coupling adds to the polaron's mass, to first order, as α = 2.89 would in a round band. By direction and band, the masses run from about 0.34 to 6.5 or more, so one mass stands for them only roughly. The band is no ellipsoid, and by a rough estimate its warping could change the polaron's mass by a tenth to a fifth.", "Each band within 0.12 eV of an edge is calculated out to 0.4 Å⁻¹ from it, and interpolated smoothly between the calculated directions. The conductivity mass is from the carriers' mean squared speed in those bands, by Boltzmann's weights. Their kT is set to two fifths of the phonons' energy, so that a parabolic band's current would be carried at that energy.", "For the coupling and the range of masses, a band is taken as a parabola in each direction, which understates α and the polaron's mass where it flattens further out. Where it doesn't reach the phonons' energy, the parabola is fitted where it comes nearest to that, and is rough. In the coupling, a split-off band counts by its Boltzmann factor at 300 K, or is left out if it's over 0.04 eV away and flat in some direction. A polaron's mass is the conductivity mass times the factor that Feynman's whole solution gives for the ellipsoid that best fits its band.", "The remaining notes are on the crystal's structure and ground state.", "The crystal lies 35 meV per atom above another structure of this formula, one from our own calculations in space group Pnma."]}, "run_times": {"this_property": ["r²SCAN DFPT Γ-point phonons, permittivity and Born charges with their ground state (10 atoms, 96 k-points, further k-points of its own for the field's response): 54 s on 16 vCPUs (Intel Xeon).", "r²SCAN single point with band energies, 2 runs (10 atoms, 80 k-points): 9 s (bands at 1 k-point) and 34 s (bands at 56 k-points) on 4 vCPUs (Intel Xeon).", "r²SCAN single point with band energies (10 atoms, 80 k-points, bands at 393 k-points): 14 s on 16 vCPUs (Intel Xeon).", "r²SCAN single point with band energies (10 atoms, 80 k-points, bands at 393 k-points): 1.7 min on 4 vCPUs (Intel Xeon).", "Together these used 28 vCPU-minutes."]}}